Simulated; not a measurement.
{"series": "Ions by the loss of Br from GaBrₙ, in the gas", "what_changes": "the number of Br ligands, n", "about": "These values are gathered from the members' own records, and the series may have further members that aren't given here. A pair of members is compared in the methods that have both. The methods disagree on it if two put it in opposite orders, each by more than any stated margin, and it's otherwise too close to tell if one is within that margin. Signs are counted likewise. A percentage is null where the mean size is within the margin. Agreement between methods doesn't show that they're right.", "quantities": [{"quantity": "the threshold at 0 K of dissociative attachment, with the electron on what is lost, in eV", "methods_and_checks": ["A threshold is the least energy that an electron has to bring for the parts at rest, with no barrier or resonance calculated, and a negative one means that the step gives out energy. Single points in PySCF, in a triple-zeta basis with diffuse functions (quadruple zeta for CCSD(T)), on ωB97X-D3(BJ) structures, with a shared spin–orbit shift and, unless the value is vertical, zero-point energy. A member may never have been made. Each ion has the lowest form that any start reached. Other isomers weren't searched for, and may lie lower. Thresholds of attachment aren't checked against measurements."], "members": [{"member": "e⁻ + GaBr → Ga + Br⁻", "ωB97M-V": 0.85, "PBE0-D3(BJ)": 0.91, "r²SCAN-D4": 0.92, "B2GP-PLYP-D3(BJ)": 0.95, "CCSD(T)": 0.85}, {"member": "e⁻ + GaBr2 → GaBr + Br⁻", "ωB97M-V": -1.8, "PBE0-D3(BJ)": -1.6, "r²SCAN-D4": -1.53, "B2GP-PLYP-D3(BJ)": -1.67, "CCSD(T)": -1.79}, {"member": "e⁻ + GaBr3 → GaBr2 + Br⁻", "ωB97M-V": 0.16, "PBE0-D3(BJ)": 0.18, "r²SCAN-D4": 0.14, "B2GP-PLYP-D3(BJ)": 0.25, "CCSD(T)": 0.25}], "agreement": {"margin": 0.05, "all methods": {"on_each_member's_sign": {"agree": 3, "disagree": 0}, "on_each_pair's_order": {"agree": 3, "disagree": 0}}, "PBE0-D3(BJ) against ωB97M-V": {"on_each_member's_sign": {"agree": 3, "disagree": 0}, "on_each_pair's_order": {"agree": 3, "disagree": 0}, "mean_difference": 0.0933, "mean_absolute_difference_as_percent_of_the_mean_size": 10.0, "mean_absolute_difference_in_changes_between_members_as_percent_of_their_mean_size": 6.8}, "r²SCAN-D4 against ωB97M-V": {"on_each_member's_sign": {"agree": 3, "disagree": 0}, "on_each_pair's_order": {"agree": 3, "disagree": 0}, "mean_difference": 0.107, "mean_absolute_difference_as_percent_of_the_mean_size": 12.8, "mean_absolute_difference_in_changes_between_members_as_percent_of_their_mean_size": 10.9}, "B2GP-PLYP-D3(BJ) against ωB97M-V": {"on_each_member's_sign": {"agree": 3, "disagree": 0}, "on_each_pair's_order": {"agree": 3, "disagree": 0}, "mean_difference": 0.107, "mean_absolute_difference_as_percent_of_the_mean_size": 11.4, "mean_absolute_difference_in_changes_between_members_as_percent_of_their_mean_size": 1.5}, "CCSD(T) against ωB97M-V": {"on_each_member's_sign": {"agree": 3, "disagree": 0}, "on_each_pair's_order": {"agree": 3, "disagree": 0}, "mean_difference": 0.0333, "mean_absolute_difference_as_percent_of_the_mean_size": 3.6, "mean_absolute_difference_in_changes_between_members_as_percent_of_their_mean_size": 3.4}}}, {"quantity": "the threshold at 0 K of dissociative ionisation, in eV", "methods_and_checks": ["A threshold is the least energy that an electron has to bring for the parts at rest, with no barrier or resonance calculated, and a negative one means that the step gives out energy. Single points in PySCF, in a triple-zeta basis with diffuse functions (quadruple zeta for CCSD(T)), on ωB97X-D3(BJ) structures, with a shared spin–orbit shift and, unless the value is vertical, zero-point energy. A member may never have been made. Each ion has the lowest form that any start reached. Other isomers weren't searched for, and may lie lower. The check that follows covers only the members that are marked as within it. On 16 measured thresholds of dissociative ionisation (of halomethanes, three hydrides and three carbonyls), ωB97M-V is off by a mean of 0.25 eV (2.1%), which passes the limit of 3% that was set beforehand, as do its trends."], "members": [{"member": "e⁻ + GaBr → Ga⁺ + Br + 2 e⁻", "ωB97M-V": 9.99, "PBE0-D3(BJ)": 10.21, "r²SCAN-D4": 10.41, "B2GP-PLYP-D3(BJ)": 10.13, "CCSD(T)": 10.09}, {"member": "e⁻ + GaBr2 → GaBr⁺ + Br + 2 e⁻", "ωB97M-V": 11.02, "PBE0-D3(BJ)": 11.18, "r²SCAN-D4": 11.34, "B2GP-PLYP-D3(BJ)": 11.1, "CCSD(T)": 11.1}, {"member": "e⁻ + GaBr3 → GaBr2⁺ + Br + 2 e⁻", "ωB97M-V": 11.22, "PBE0-D3(BJ)": 11.3, "r²SCAN-D4": 11.41, "B2GP-PLYP-D3(BJ)": 11.26, "CCSD(T)": 11.31}], "agreement": {"margin": 0.05, "all methods": {"on_each_member's_sign": {"agree": 3, "disagree": 0}, "on_each_pair's_order": {"agree": 3, "disagree": 0}}, "PBE0-D3(BJ) against ωB97M-V": {"on_each_member's_sign": {"agree": 3, "disagree": 0}, "on_each_pair's_order": {"agree": 3, "disagree": 0}, "mean_difference": 0.153, "mean_absolute_difference_as_percent_of_the_mean_size": 1.4, "mean_absolute_difference_in_changes_between_members_as_percent_of_their_mean_size": 11.4}, "r²SCAN-D4 against ωB97M-V": {"on_each_member's_sign": {"agree": 3, "disagree": 0}, "on_each_pair's_order": {"agree": 3, "disagree": 0}, "mean_difference": 0.31, "mean_absolute_difference_as_percent_of_the_mean_size": 2.9, "mean_absolute_difference_in_changes_between_members_as_percent_of_their_mean_size": 18.7}, "B2GP-PLYP-D3(BJ) against ωB97M-V": {"on_each_member's_sign": {"agree": 3, "disagree": 0}, "on_each_pair's_order": {"agree": 3, "disagree": 0}, "mean_difference": 0.0867, "mean_absolute_difference_as_percent_of_the_mean_size": 0.8, "mean_absolute_difference_in_changes_between_members_as_percent_of_their_mean_size": 8.1}, "CCSD(T) against ωB97M-V": {"on_each_member's_sign": {"agree": 3, "disagree": 0}, "on_each_pair's_order": {"agree": 3, "disagree": 0}, "mean_difference": 0.09, "mean_absolute_difference_as_percent_of_the_mean_size": 0.8, "mean_absolute_difference_in_changes_between_members_as_percent_of_their_mean_size": 1.6}}}, {"quantity": "the threshold at 0 K of dissociative attachment, with the electron on what remains, in eV", "methods_and_checks": ["A threshold is the least energy that an electron has to bring for the parts at rest, with no barrier or resonance calculated, and a negative one means that the step gives out energy. Single points in PySCF, in a triple-zeta basis with diffuse functions (quadruple zeta for CCSD(T)), on ωB97X-D3(BJ) structures, with a shared spin–orbit shift and, unless the value is vertical, zero-point energy. A member may never have been made. Each ion has the lowest form that any start reached. Other isomers weren't searched for, and may lie lower. Thresholds of attachment aren't checked against measurements."], "members": [{"member": "e⁻ + GaBr → Ga⁻ + Br", "note": "One determinant may give only part of the spin–orbit lowering of the free Ga⁻, so thresholds that produce it may be too high.", "ωB97M-V": 3.9, "PBE0-D3(BJ)": 3.84, "r²SCAN-D4": 3.83, "B2GP-PLYP-D3(BJ)": 4.01, "CCSD(T)": 3.86}, {"member": "e⁻ + GaBr2 → GaBr⁻ + Br", "ωB97M-V": 1.14, "PBE0-D3(BJ)": 1.28, "r²SCAN-D4": 1.36, "B2GP-PLYP-D3(BJ)": 1.28, "CCSD(T)": 1.16}, {"member": "e⁻ + GaBr3 → GaBr2⁻ + Br", "ωB97M-V": 0.23, "PBE0-D3(BJ)": 0.41, "r²SCAN-D4": 0.47, "B2GP-PLYP-D3(BJ)": 0.41, "CCSD(T)": 0.35}], "agreement": {"margin": 0.05, "all methods": {"on_each_member's_sign": {"agree": 3, "disagree": 0}, "on_each_pair's_order": {"agree": 3, "disagree": 0}}, "PBE0-D3(BJ) against ωB97M-V": {"on_each_member's_sign": {"agree": 3, "disagree": 0}, "on_each_pair's_order": {"agree": 3, "disagree": 0}, "mean_difference": 0.0867, "mean_absolute_difference_as_percent_of_the_mean_size": 7.2, "mean_absolute_difference_in_changes_between_members_as_percent_of_their_mean_size": 6.5}, "r²SCAN-D4 against ωB97M-V": {"on_each_member's_sign": {"agree": 3, "disagree": 0}, "on_each_pair's_order": {"agree": 3, "disagree": 0}, "mean_difference": 0.13, "mean_absolute_difference_as_percent_of_the_mean_size": 10.1, "mean_absolute_difference_in_changes_between_members_as_percent_of_their_mean_size": 8.4}, "B2GP-PLYP-D3(BJ) against ωB97M-V": {"on_each_member's_sign": {"agree": 3, "disagree": 0}, "on_each_pair's_order": {"agree": 3, "disagree": 0}, "mean_difference": 0.143, "mean_absolute_difference_as_percent_of_the_mean_size": 8.2, "mean_absolute_difference_in_changes_between_members_as_percent_of_their_mean_size": 1.9}, "CCSD(T) against ωB97M-V": {"on_each_member's_sign": {"agree": 3, "disagree": 0}, "on_each_pair's_order": {"agree": 3, "disagree": 0}, "mean_difference": 0.0333, "mean_absolute_difference_as_percent_of_the_mean_size": 3.4, "mean_absolute_difference_in_changes_between_members_as_percent_of_their_mean_size": 4.4}}}]}